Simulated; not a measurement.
{"step": "HCO* → CO* + H*", "face": "Mo(111)", "about": "Part of a network of reactions for the thermal atomic layer deposition of Mo on itself. The slab was cut from the crystal at rev-vdW-DF2's lattice (a = 3.149 Å), and is 9.7 Å thick, with its lowest 50% of atoms held. In rev-vdW-DF2 its surface energy is 8% above that of the lowest face that was tried, (110). In rev-vdW-DF2's tests of this slab with Cl, CO and an adatom, a finer k-mesh than the energies' moved an energy of adsorption by up to 0.03 eV (1.5%), a wider cell (where the site was the same) by 0.010 eV (0.6%), and more held layers by 0.06 eV (3.7%), where the percentages are of those energies' mean size.", "method": "Plane-wave PAW DFT in our DFT code. rev-vdW-DF2 made the structures and vibrations, from starts that learned potentials proposed, and r²SCAN+rVV10, optB88-vdW and RPBE are single points on those structures. optB88-vdW is close kin to rev-vdW-DF2, so their agreement shows little, and RPBE has no dispersion, so it binds large fragments too weakly. A star marks what is adsorbed. Each fragment is alone in its cell on a clean face, where a film that grows is crowded and rough. Energies are electronic, with no zero-point energy unless they say so. The slab is Mo84, with its lowest 42 atoms held, in a cell of 1.20 nm² by 25 Å, with a dipole correction. Its k-mesh is 2×2 shifted for structures and 3×3 shifted for energies, which are extrapolated from a Gaussian smearing of 0.2 eV. Each energy had a search for lower electronic states. rev-vdW-DF2's also tested for a magnet, and the other methods have spin only where it found one. Wavenumbers are with the slab held still, so by the reduced mass the stretch of a bond to one of its atoms is too low, by up to about half where that atom is much the lighter. Reactants and products are each at their lowest found, and apart, from runs that aren't among those timed here. Atoms count as bonded within 1.22 times the sum of their covalent radii plus 0.1 Å, and hollows of different stacking aren't told apart.", "search": "The learned potential PET-MAD began 18 scans and 40 guesses with the bonds half made, and refined the lowest, which it also tried at 24 other places. Another learned potential climbed from 32 copies of the lowest tops. DFT tried 2 of the lowest paths, and a lower one may exist. Moves between sites and conformers are taken to be faster than the step. One calculator jumped between all these structures, which is the likely cause of any warning on its trajectory's energy.", "known_errors": ["Against 15 barriers of small molecules on Ru, Rh, Ir and NiAl, derived from measurements (three are those of functionals that match molecular beams, one of them RPBE), the mean absolute error was 0.41 eV (46% of the mean size) in rev-vdW-DF2, 0.50 (55%) in r²SCAN+rVV10, 0.35 (39%) in optB88-vdW and 0.16 (18%) in RPBE. On average rev-vdW-DF2 put the 7 from the gas 0.56 eV (77%) too low, the 5 splittings on the surface 0.29 eV (31%) too low and the 3 recombinations 0.28 eV (22%) too high. In rev-vdW-DF2, 29 differences between them of over 0.2 eV (0.87 on average) were 58% off, and 86% had the right sign. So rev-vdW-DF2 missed our pass mark (0.2 eV and 25%, with differences under 50% off and 85% right in sign). RPBE met it. Trends between faces are barely tested. No measured case had a halogen, a precursor or a large ligand, or was on Mo or a silicide.", "A random 162 steps were searched again on PET-MAD alone, about three times as hard and from another seed. In rev-vdW-DF2 its top was over 0.1 eV lower (about 14% of a typical barrier) in 24, and that much higher in 11. Only 10 of the lower ones were converged saddles that lead to the products, and those were at most 0.5 eV lower.", "As a test of the program alone, VASP made r²SCAN+rVV10 single points on the same structures for 1099 steps of smaller fragments without spin. Its barriers differed from our DFT code's by a mean 0.004 eV (0.6% of their mean size), and by at most 0.03."], "outcome": "The top is a saddle that was converged on DFT's forces, with a negative curvature along its mode. DFT relaxations from its two sides gave the structures before and after it. Those could stop at 0.05 eV/Å, so either may be a shelf and no true minimum.", "top_above_the_reactants_eV": {"rev-vdW-DF2": 0.1, "r²SCAN+rVV10": 0.1, "optB88-vdW": 0.15, "RPBE": 0.12, "range": "0.05 eV, 43% of their mean size (0.05 eV without RPBE)"}, "reaction_energy_eV": {"rev-vdW-DF2": -0.59, "r²SCAN+rVV10": -0.62, "optB88-vdW": -0.56, "RPBE": -0.56, "range": "0.06 eV, 10% of their mean size (0.06 eV without RPBE)", "signs": "agree"}, "rates": {"about": "By transition-state theory, at kT/h over the highest in free energy of the top and the two sides, with no tunnelling, diffusion or count of equivalent paths. Where two fragments meet, a constant is per site, and is to be multiplied by both coverages. The adsorbate's atoms vibrate harmonically on a rigid slab, with imaginary modes and those under 50 cm⁻¹ raised to that, which understates the entropy of what is loosely bound.", "°C": [200, 300, 400], "forward": {"rev-vdW-DF2_zero_point_change_to_the_top_eV": -0.11, "rev-vdW-DF2_prefactor_over_the_top_at_300_°C_per_s": "6.7e+12", "log10_rate_constant_per_s": {"rev-vdW-DF2": [12.9, 13.0, 13.0], "r²SCAN+rVV10": [12.9, 12.9, 13.0], "optB88-vdW": [12.4, 12.5, 12.6], "RPBE": [12.7, 12.8, 12.8], "range": [0.5, 0.5, 0.4], "range_without_RPBE": [0.5, 0.5, 0.4]}}, "backward": {"rev-vdW-DF2_zero_point_change_to_the_top_eV": -0.01, "rev-vdW-DF2_prefactor_over_the_top_at_300_°C_per_s": "4.4e+12", "log10_rate_constant_per_s": {"rev-vdW-DF2": [5.5, 6.7, 7.6], "r²SCAN+rVV10": [5.1, 6.4, 7.4], "optB88-vdW": [5.2, 6.5, 7.5], "RPBE": [5.6, 6.8, 7.7], "range": [0.5, 0.4, 0.3], "range_without_RPBE": [0.4, 0.3, 0.2]}}}, "in_rev-vdW-DF2": {"apart": {"HCO*": "C to 3 Mo; H to 1 Mo; O to 1 Mo", "CO*": "C to 4 Mo; O to 1 Mo", "H*": "H to 2 Mo"}, "along_the_path": {"before": {"eV_against_the_top_on_the_structures_mesh": -0.09, "parting_C1–H2_Å": 1.19, "bonded": "C to 3 Mo; H to 1 Mo; O to 1 Mo"}, "top": {"eV_against_the_top_on_the_structures_mesh": 0.0, "parting_C1–H2_Å": 1.41, "bonded": "C to 3 Mo; H to 1 Mo; O to 1 Mo"}, "after": {"eV_against_the_top_on_the_structures_mesh": -0.68, "parting_C1–H2_Å": 2.77, "bonded": "C to 4 Mo; H to 2 Mo; O to 1 Mo"}}, "at_the_top": {"bonds_to_the_slab_Å": {"C1–Mo(s)": [2.15, 2.18, 2.41], "H2–Mo(s)": [1.86], "O3–Mo(s)": [2.11]}, "own_bonds_Å": {"C1–O3": 1.29}, "bader_charge_e": -1.11, "bader_charges_e": {"C1": 0.13, "H2": -0.14, "O3": -1.1}, "work_function_eV": {"clean": 4.27, "with_it": 4.43}, "d_band_centre_of_the_bonded_atoms_when_clean_eV": -0.13, "largest_move_of_a_slab_atom_Å": 0.18, "wavenumbers_cm-1": "595i 161 253 314 390 466 586 1270 1510", "structure_Å": "C1 0.00 0.00 0.93; H2 -0.20 -1.39 0.83; O3 -0.86 0.46 1.77; Mo(s) 0.82 1.13 -0.74; Mo(s) -1.77 1.43 0.13; Mo(s) 1.50 -1.29 0.09"}}, "run_times": ["a search for a fragment's poses with the learned potential PET-MAD (87 atoms): 134 s on 16 vCPUs (AMD EPYC).", "a search for a step's saddles with the learned potential PET-MAD (87 atoms): 730 s on 16 vCPUs (Intel Xeon).", "rev-vdW-DF2 search for a saddle and its ends in our DFT code, with the learned potential PET-MAD choosing the steps (87 atoms): 840 s on 16 vCPUs (AMD EPYC).", "rev-vdW-DF2 relaxation of a slab in our DFT code (84 atoms): 71 s on 16 vCPUs (Intel Xeon).", "rev-vdW-DF2 single point on a slab in our DFT code, with a search for lower electronic states, 3 runs (84 to 87 atoms): 55 to 929 s each on 16 vCPUs (AMD EPYC, Intel Xeon).", "r²SCAN+rVV10 single point on a slab in our DFT code, with a search for lower electronic states, 2 runs (84 to 87 atoms): 183 to 338 s each on 16 vCPUs (AMD EPYC, Intel Xeon).", "optB88-vdW single point on a slab in our DFT code, with a search for lower electronic states, 2 runs (84 to 87 atoms): 81 to 268 s each on 16 vCPUs (Intel Xeon).", "RPBE single point on a slab in our DFT code, with a search for lower electronic states, 2 runs (84 to 87 atoms): 168 to 323 s each on 16 vCPUs (Intel Xeon).", "searches for saddles and their ends with a learned potential, and not DFT (87 atoms): 19 s on one shared H100.", "rev-vdW-DF2 force constants of an adsorbate by finite differences in our DFT code (87 atoms): 496 s on 16 vCPUs (Intel Xeon)."]}